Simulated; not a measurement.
{"formula": "Pd4Zn3Al2", "space_group": "C2/m", "property": "orbital make-up of the electronic states", "method": {"name": "r²SCAN, with Löwdin's projections of the states", "program": "our DFT code", "known_error": "In our tests on 61 crystals, our DFT code and VASP agreed within 0.05 eV on a centre and 1 point on a share nine times in ten, but another choice of orbitals often changes a share by 10 to 60% of itself, and typically moves a centre by 0.1 eV, or by 0.3 for an early metal's d and 0.7 for a metal's p."}, "notes": ["Our DFT code projects the states on free atoms' orbitals, made orthogonal by Löwdin's method, and our own script averages over energy, so counts and shares are approximate.", "A shell's centre is the mean energy of the middle 80% of its filled states, over all its element's atoms, and its marks are the means around their 10% and 90% points. Its count includes its share of the bonds, so a formally empty shell has one too.", "In our tests against measurement (in arXiv:1505.05245 and arXiv:2007.11150), r²SCAN put the d states of Zn and Cd 1.6 to 3.2 eV too high.", "Energies are from the Fermi level, and states are counted down to −12 eV, or −17 for Zn 3d and Al 3p. A shell may have gaps between its marks, so its centre is a mean and needn't be a level. Weight in a distant band can pull a mark far out, and the centre too.", "Densities of states are of both spins, and are converged to about 5%, except beside narrow peaks and in dips. Those at the Fermi level are averaged over about 0.1 eV, so beside a steep edge they take in its tail.", "The rest of the states lies in shells that aren't named, such as most elements' outer s, or in no orbital, as between the atoms. Most metals' empty p shells aren't projected on, so their neighbours' counts and shares take in part of that weight."], "values": {"filled_shells": {"Pd 4d": {"electrons_per_atom": 9.4, "centre_eV": -3.82, "lower_mark_eV": -5.9, "upper_mark_eV": -2.3}, "Zn 3d": {"electrons_per_atom": 10.0, "centre_eV": -7.81, "lower_mark_eV": -8.2, "upper_mark_eV": -7.0}, "Al 3p": {"electrons_per_atom": 2.6, "centre_eV": -4.15, "lower_mark_eV": -7.8, "upper_mark_eV": -0.7}}, "states_at_the_fermi_level_per_eV_per_atom": 0.26, "mean_states_per_eV_per_atom_in_ranges_from_the_fermi_level": {"−1.5 to 0 eV": 0.27, "−0.3 to 0 eV": 0.21, "0 to 0.3 eV": 0.34, "0 to 1.5 eV": 0.28}, "shares_at_the_fermi_level_percent": {"Al 3p": 35, "Pd 4d": 29, "Zn 3d": 1, "the rest": 34}, "states_at_the_fermi_level_per_eV_per_atom_of_its_element": {"Pd 4d": 0.17, "Zn 3d": 0.008, "Al 3p": 0.42}}, "structure": {"cell": {"a": 7.955, "b": 3.984, "c": 8.122, "beta": 99.72}, "sites": [["Pd", "4i", 0.019, 0, 0.325], ["Pd", "4i", 0.3299, 0, 0.1148], ["Zn", "2a", 0, 0, 0], ["Zn", "4i", 0.3425, 0, 0.4479], ["Al", "4i", 0.3264, 0, 0.7852]], "relaxed_in": "r²SCAN", "starting_structure": "a calculated one from the Alexandria database"}, "ground_state": {"method": "r²SCAN", "program": "our DFT code", "energy_above_hull_meV_per_atom": 38, "magnetic_order": "none"}, "notes_on_the_results": {"notes": ["Within 1.5 eV of the Fermi level the density of states, per eV and atom and averaged over about 0.1 eV, is highest (0.41) at the lower end of that range. Within 1.5 eV of the Fermi level it is lowest (0.18) at the upper end of that range."]}, "run_times": {"this_property": ["Our DFT code, r²SCAN single point with density of states (9 atoms, 500 k-points, 2,888-point k-mesh for the density of states): 49 s on 16 vCPUs (Intel Xeon)."]}}